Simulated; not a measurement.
{"formula": "C28H16Br4N4", "space_group": "P-1", "property": "effective masses", "method": {"name": "r²SCAN+rVV10 without spin–orbit coupling or phonons, as the bare bands' conductivity masses, averaged over each edge's carriers at 300 K", "program": "The DFT code and BoltzTraP2 26.3.1"}, "notes": ["A carrier's mass is the harmonic mean over directions.", "The distance to the next band is the least at one k-point, among the states within 0.1 eV of the edge.", "A density-of-states mass gives the effective density of states at 300 K, and can lie under the conductivity mass where a band isn't parabolic.", "Coordinates of k are in the reciprocal axes of the conventional cell.", "The remaining notes are on the crystal's structure and ground state.", "In a crystal of molecules, the gap in r²SCAN+rVV10 was typically 35 to 45% narrower than by G₀W₀ in our tests."], "structure": {"cell": {"a": 5.988, "b": 10.023, "c": 10.968, "alpha": 68.4, "beta": 85.05, "gamma": 79.41}, "sites": [["C", "2i", 0.0196, 0.3017, 0.0559], ["C", "2i", 0.0924, 0.8286, 0.6755], ["C", "2i", 0.108, 0.1133, 0.7914], ["C", "2i", 0.1234, 0.1241, 0.2761], ["C", "2i", 0.1629, 0.1763, 0.656], ["C", "2i", 0.1806, 0.1903, 0.139], ["C", "2i", 0.186, 0.6553, 0.8941], ["C", "2i", 0.2427, 0.7211, 0.7592], ["C", "2i", 0.2585, 0.0076, 0.8758], ["C", "2i", 0.3642, 0.5496, 0.3313], ["C", "2i", 0.3695, 0.1338, 0.607], ["C", "2i", 0.4557, 0.5165, 0.4452], ["C", "2i", 0.4689, 0.9761, 0.3088], ["C", "2i", 0.4738, 0.9585, 0.8286], ["H", "2i", 0.0569, 0.8493, 0.1728], ["H", "2i", 0.0638, 0.3502, 0.9529], ["H", "2i", 0.0384, 0.2588, 0.5914], ["H", "2i", 0.1343, 0.8821, 0.5725], ["H", "2i", 0.219, 0.9586, 0.9794], ["H", "2i", 0.3085, 0.5704, 0.9581], ["H", "2i", 0.409, 0.6863, 0.7231], ["H", "2i", 0.4144, 0.1796, 0.5038], ["N", "2i", 0.2686, 0.0183, 0.3585], ["N", "2i", 0.3811, 0.1477, 0.0891], ["Br", "2i", 0.1127, 0.4662, 0.317], ["Br", "2i", 0.4789, 0.6738, 0.1721]], "relaxed_in": "r²SCAN+rVV10", "starting_structure": "a measured one from the Crystallography Open Database"}, "values": {"electron_mass_mₑ": 3.2, "electron_masses_by_direction_mₑ": {"at 28° from [10−1]": 2.0, "at 7° from [101]": 2.9, "at 9° from the normal to the ac plane": 11}, "electron_density_of_states_mass_mₑ": 3.3, "effective_density_of_conduction_states_at_300_K_per_cm3": 1.5e+20, "conduction_bottom_at": "zone-boundary point k = (0.5, 0.5, 0)", "distance_to_the_next_conduction_band_eV": 0.05, "hole_mass_mₑ": 5.2, "hole_masses_by_direction_mₑ": {"at 18° from the normal to the bc plane": 3.5, "at 19° from b": 5.3, "at 20° from the normal to the ab plane": 9.4}, "hole_density_of_states_mass_mₑ": 4.0, "effective_density_of_valence_states_at_300_K_per_cm3": 2e+20, "valence_top_at": "zone-boundary point k = (0, 0.5, 0)", "distance_to_the_next_valence_band_eV": 0.02}, "ground_state": {"method": "r²SCAN+rVV10", "program": "dft", "energy_above_hull_meV_per_atom": 398, "magnetic_order": "none"}, "notes_on_the_results": {"notes": ["The remaining notes are on the crystal's structure and ground state.", "Its volume ends 6% smaller than in the measured structure from which it began. The calculation leaves out thermal and zero-point expansion."], "on_the_method": {"known_error": "We have no test on crystals of molecules or on bands as narrow as its electrons' and holes', whose masses depend strongly on the functional, and whose real carriers often hop as small polarons."}}, "run_times": {"this_property": ["r²SCAN+rVV10 single point with band energies, 5 runs (52 atoms, 24 k-points): from 18 s (bands at 50 k-points) to 63 s (bands at 320 k-points) on 16 vCPUs (Intel Xeon), summing to 3.5 min.", "BoltzTraP2, band interpolation and Boltzmann transport (52 atoms, 6 bands, 347 irreducible k-points): 4 s on 4 vCPUs (Intel Xeon).", "Together these used 56 vCPU-minutes."]}}